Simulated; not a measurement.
{"formula": "TeSe4", "space_group": "Cc", "property": "refractive index and optical absorption", "method": {"name": "r²SCAN+rVV10 by independent particles, moved to HSE06's gap, without excitons, local fields, phonons or spin–orbit coupling", "program": "dft", "known_error": "In our tests on 54 crystals with direct gaps over 1.2 eV, it missed the refractive index measured below the gap by 3% on average, while Abbe numbers were about a quarter too high, and absorption near the edge was often only half the measured."}, "notes": ["Local fields would lower the index and the absorption most for light polarised perpendicular to its layers. In our tests on four layered semiconductors, that index less the one within the layers was 0.2 to 0.6 too high, so a large birefringence may be half the real one, and a small one many times too small or of the wrong sign. If p, d or f levels of Te form a band edge, spin–orbit coupling mixes them, which can brighten a weak or forbidden transition, though not one that parity forbids, and can shrink the spread between polarisations.", "The onsets share the error of HSE06's gap. In our tests on 150 semiconductors to which it gave 1 to 4 eV, HSE06 missed the measured gap by 0.3 eV on average, and was up to about 1 eV too narrow in ionic ones.", "Coordinates of k are in the reciprocal axes of the conventional cell.", "The remaining notes are on the crystal's structure and ground state.", "Without spin–orbit coupling, a narrow gap in r²SCAN+rVV10 of a compound of Sb, Te, Hg or Tl can be too wide as well as too narrow."], "caution": "Some of these results are doubtful; see the notes after them.", "structure": {"cell": {"a": 14.878, "b": 4.822, "c": 10.174, "beta": 118.16}, "sites": [["Te", "4a", 0, 0.2116, 0], ["Se", "4a", 0.0762, 0.4433, 0.7494], ["Se", "4a", 0.1505, 0.1501, 0.6499], ["Se", "4a", 0.3561, 0.4734, 0.5494], ["Se", "4a", 0.3942, 0.305, 0.7836]], "relaxed_in": "r²SCAN+rVV10", "starting_structure": "a calculated one from the Alexandria database"}, "values": {"refractive_index_at_long_wavelengths": 3.36, "electronic_permittivity": 11.3, "refractive_index_at_589_nm": 3.87, "refractive_index_at_589_nm_by_polarisation": {"at 31° from c": 3.55, "at 59° from a": 3.76, "along b": 4.3}, "birefringence_at_long_wavelengths": 0.747, "birefringence_at_589_nm": 0.755, "abbe_number": null, "onset_of_direct_absorption_at_1_per_μm_eV": 1.31, "onset_above_band_gap_eV": 0.08, "onset_of_direct_absorption_at_10_per_μm_eV": 1.73, "direct_absorption_at_589_nm_per_μm": 29, "efficiency_of_an_ideal_solar_cell_0.5_μm_thick_by_direct_absorption_percent": 30.4}, "ground_state": {"method": "r²SCAN+rVV10", "program": "dft", "energy_above_hull_meV_per_atom": 117, "magnetic_order": "none"}, "notes_on_the_results": {"notes": ["Every transition is moved up by 0.38 eV, which makes the least direct gap 1.31 eV, as in HSE06. The band gap in HSE06 is 1.23 eV, and without phonons nothing is absorbed between the two.", "The transition across r²SCAN+rVV10's least direct gap, at a point near k = (1, 0.4, 0), is weak: its Kane energy 2|p|²/m is 0.82 eV, as a mean over polarisations. The first transition at that point whose mean Kane energy is 1 eV or more lies 1.13 eV higher.", "Some polarisation reaches 1 per μm at 1.31 eV, and at 1.47 eV all of them do, a spread of 0.16 eV. The first polarisation lies at 8° from c and the last nearly perpendicular to the bc plane, 89° apart.", "Up to 8 eV, the mean ε₂, smoothed, has peaks of 14 at 2.6 eV and 14 at 3.2 eV.", "Light of 589 nm lies above the direct gap, so the index there is the real part of a complex one, which we haven't tested and which can change fast with the wavelength. The mean index doesn't rise from 656 nm to 486, where it is 4.37 and 3.67, so it has no Abbe number.", "Sunlight (AM1.5G) offers 38.6 mA/cm² above the band gap of 1.23 eV, of which a film 500 nm thick on a mirror, with no reflection at its front, absorbs 35.4 by direct transitions. With only the radiative loss of a perfect absorber with that gap, a film's efficiency would be 30.4%.", "Spin–orbit coupling, which is left out, narrows the least direct gap by 0.16 eV, and may move the onsets by as much."]}, "run_times": {"this_property": ["HSE06 single point with band energies (10 atoms, 54 k-points, bands at 8 k-points): 79 s on 16 vCPUs (Intel Xeon).", "r²SCAN+rVV10 single point with independent-particle optics, 2 runs (10 atoms, 108 k-points): 93 s (1 k-point for the optics, 17 empty bands) and 40 min (56 empty bands) on 4 vCPUs (AMD EPYC).", "Together these used 3.1 vCPU-hours."]}}